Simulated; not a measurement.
{"formula": "BaFeBP2O9", "space_group": "P-1", "property": "band gap", "method": {"name": "HSE06, without phonons or spin–orbit coupling", "program": "dft", "known_error": "In our tests on 44 magnetic insulators of 3d metals, HSE06 missed the measured gap, mostly an edge of absorption, by 0.7 eV on average, and was usually too wide."}, "notes": ["Whether the gap is direct is judged in the zone of the magnetic cell, which is twice as large as the crystal's primitive cell and folds its bands.", "Excitations within a partly filled d shell can absorb light far below this gap.", "The remaining notes are on the crystal's structure and ground state.", "r²SCAN+U can choose the wrong magnetic order, or give one to a crystal that really has none."], "values": {"band_gap_eV": 4.04, "gap_type": "direct", "least_direct_gap_eV": 4.04, "sizes_of_the_largest_moments_within_atomic_spheres_μB": {"Fe": 3.89, "O": 0.19}}, "structure": {"cell": {"a": 5.289, "b": 8.037, "c": 8.21, "alpha": 88.62, "beta": 87.95, "gamma": 79.77}, "sites": [["Ba", "2i", 0.2278, 0.1338, 0.3089], ["Fe", "2i", 0.2223, 0.2104, 0.8062], ["B", "2i", 0.3741, 0.5436, 0.7386], ["P", "2i", 0.2771, 0.8132, 0.9444], ["P", "2i", 0.2992, 0.705, 0.4261], ["O", "2i", 0.0051, 0.7847, 0.9908], ["O", "2i", 0.0489, 0.8115, 0.3669], ["O", "2i", 0.2127, 0.4369, 0.7937], ["O", "2i", 0.2375, 0.6637, 0.6074], ["O", "2i", 0.254, 0.9501, 0.8071], ["O", "2i", 0.3715, 0.5369, 0.3348], ["O", "2i", 0.4221, 0.8576, 0.0887], ["O", "2i", 0.4462, 0.6545, 0.865], ["O", "2i", 0.4853, 0.1896, 0.5855]], "relaxed_in": "r²SCAN+U (U = 2.5 eV on Fe)", "starting_structure": "a calculated one from the Alexandria database"}, "ground_state": {"method": "r²SCAN+U", "program": "dft", "energy_above_hull_meV_per_atom": 23, "band_gap_eV": 2.88, "magnetic_order": "antiferromagnetic"}, "run_times": {"this_property": ["HSE06 single point with band energies (56 atoms, 12 k-points, bands at 8 k-points, spin-polarised): 2.3 min on 32 vCPUs (AMD EPYC)."]}}